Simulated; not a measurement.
{"series": "The hops that limit the travel of guests between the sites in In0.5Ga0.5As ordered in (001) planes, at the charge +3", "what_changes": "the guest", "about": "These values are gathered from the members' own records, and the series may have further members that aren't given here. A pair of members is compared in the methods that have both. The methods disagree on it if two put it in opposite orders, each by more than any stated margin, and it's otherwise too close to tell if one is within that margin. Signs are counted likewise. A percentage is null where the mean size is within the margin. Agreement between methods doesn't show that they're right.", "quantities": [{"quantity": "the migration volume, in Å³", "methods_and_checks": ["Plane-wave PAW DFT, from supercells' stresses, with each method on its own lattice. This kind missed its check against measurements. The main methods missed five measured migration volumes, all small, by 93% of their mean size on average. Only one was in a host with a gap, germanium, where r²SCAN has the right sign but over twice the size. No saddle's anisotropy was checked. A migration volume can depend on the supercell's size, mostly in oxides and Ge. In r²SCAN a larger supercell changed 13 of 77 migration volumes by over 10% and 0.5 Å³, with a median of 19% among those. Ten of them were among the 32 in oxides, and two among the five in Ge."], "members": [{"member": "an interstitial Al", "r²SCAN": -6.9, "HSE06": -7.4, "PBEsol": -7.2}, {"member": "an interstitial La", "note": "The atom that moves most is Ga.", "r²SCAN": 1.4, "HSE06": 2.7, "PBEsol": 0.8}], "agreement": {"margin": 0.7, "all methods": {"on_each_member's_sign": {"agree": 2, "disagree": 0}, "on_each_pair's_order": {"agree": 1, "disagree": 0}}, "HSE06 against r²SCAN": {"on_each_member's_sign": {"agree": 2, "disagree": 0}, "on_each_pair's_order": {"agree": 1, "disagree": 0}, "mean_difference": 0.4, "mean_absolute_difference_as_percent_of_the_mean_size": 21.7, "mean_absolute_difference_in_changes_between_members_as_percent_of_their_mean_size": 21.7}, "PBEsol against r²SCAN": {"on_each_member's_sign": {"agree": 2, "disagree": 0}, "on_each_pair's_order": {"agree": 1, "disagree": 0}, "mean_difference": -0.45, "mean_absolute_difference_as_percent_of_the_mean_size": 10.8, "mean_absolute_difference_in_changes_between_members_as_percent_of_their_mean_size": 3.6}}}]}